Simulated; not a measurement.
{"formula": "Ge4TeSe3", "space_group": "R3m", "property": "point defect", "of": {"defect": "V on Ge's site", "site": ["Ge", "9b", 0.1599, 0.8401, 0.3338]}, "method": {"name": "r²SCAN+rVV10 supercell at one k-point, searched from several starting structures in PBEsol, corrected for its size, and set against HSE06's band edges", "program": "VASP 6.6.1, with our DFT code for the band edges and the permittivity, and pydefect 0.10.1 for the correction", "known_error": "Twenty-nine levels of Ti to Cu, nearly all in tetrahedral semiconductors, were 0.2 eV from measured ones on average, but both in gaps of over 3.5 eV were 0.8 too high; formation energies were 0.5 eV off for Schottky and Frenkel pairs, nearly all in halides, and a like calculation of neutral oxygen vacancies was 0.8 eV off."}, "notes": ["Only the nearest neighbours are listed, so longer bonds may be left out. An element's sites are numbered in the order in which the structure lists them.", "The remaining notes are on the crystal's structure and ground state.", "The ground state's two gaps alone don't show whether spin–orbit coupling has inverted the bands.", "With spin–orbit coupling a gap in r²SCAN+rVV10 is usually too narrow, unless the bands are inverted, so it needn't be nearer the real one than the gap without."], "caution": "Some of these results are doubtful; see the notes after them.", "structure": {"cell": {"a": 7.955, "c": 10.702}, "sites": [["Ge", "3a", 0, 0, 0], ["Ge", "9b", 0.1599, 0.8401, 0.3338], ["Te", "3a", 0, 0, 0.5296], ["Se", "9b", 0.1672, 0.8328, 0.8763]], "relaxed_in": "r²SCAN+rVV10", "starting_structure": "an ordered model of a disordered alloy, made by putting other elements into a structure from the Materials Project or the Crystallography Open Database and relaxing it with the learned potential PET-OMat"}, "values": {"stable_charges": null, "transition_levels": null, "formation_energy_with_fermi_level_at_valence_band_top_eV": null, "formation_energy_with_fermi_level_in_mid_gap_eV": null}, "ground_state": {"method": "r²SCAN+rVV10", "program": "our DFT code", "energy_above_hull_meV_per_atom": 65, "magnetic_order": "none"}, "notes_on_the_results": {"notes": ["Charges from +3 to −1 were calculated, in a supercell of 48 atoms whose images lie 9.9 Å apart. There, at one mean-value k-point, away from Γ, VASP relaxed 66 defect structures with PBEsol, and then, with r²SCAN+rVV10, the best at each charge that the defect held. A relaxation stops, often at its first step in the second functional, once it is predicted to gain under 4 meV more in the first or 8 meV in the second, and that gain is counted. One that runs out of steps may have up to 50 meV left. The size correction (after Kumagai and Oba) uses a static permittivity of 30 to 68 by axis, from our DFT code's perturbation theory with r²SCAN. That functional gives this crystal a direct gap of only 0.25 eV, so the permittivity is a rough one, from a coarse k-mesh that avoids the points of high symmetry. Each of two sites of Ge had its own search through the charges. The numbers here are for the site Ge2, on which the defect costs least in PBEsol at a charge of +3.", "The band edges are HSE06's, by our DFT code, 0.4 eV apart. Aligned by the mean electrostatic potential, HSE06's valence-band top lies 0.03 eV below r²SCAN+rVV10's, and its conduction-band bottom 0.11 eV above r²SCAN+rVV10's, whose gap is 0.22 eV with the supercell's settings. These values leave out spin–orbit coupling, which narrows the ground state's gap by 0.11 eV. Unless it is said below, a deep level stays put while those edges move, so its depth changes by that edge's shift.", "The defect's levels aren't settled, since at a charge of −1 the whole cell rearranged. Started from the same rearrangement, the perfect supercell gains nothing that matters in PBEsol, so the rearrangement is the defect's own, and reaches too far for this cell.", "The study goes on without counting those runs of the defect, so none of the numbers below is settled. That leaves no calculated state at a charge of −1, though one there may be stable. It may lie far lower, so any formation energy below may be far too high, and any charge beyond those that were calculated is a guess. The states that are counted give no level in the gap.", "At a charge of 0, with three unpaired electrons and 91% of the atoms' spin on one V, it has 4 Se at 2.66 to 2.89 Å and 2 Te at 2.79 to 2.85 Å, where Ge had 2 Se at 2.61 Å and 2 Te at 2.81 to 3.04 Å, and lies 0.3 Å off the site.", "Formation energy, not settled: 0.59 eV with the Fermi level in mid-gap (0.59 eV at the valence-band top and 0.59 eV at the conduction-band bottom), under the conditions of growth that favour the defect most, with chemical potentials, counted from the elements at 0 K, of −1.82 eV for V and 0.00 eV for Ge, in equilibrium with elemental Ge, solid GeTe from Alexandria and solid V₃Se₄ from the Materials Project. These energies put the crystal 65 meV per atom above its competing phases of other formulas, so it is taken as level with them, which narrows the chemical potentials' range or fixes them.", "At a charge of −1 at least one starting structure didn't settle, or rearranged the whole cell, and is left out. Where V has a partly filled d or f shell, its levels are less sure, since r²SCAN misplaces such a shell.", "The levels on the other site are only for information, and are from r²SCAN+rVV10's energies, counted from HSE06's valence-band top. On Ge1 it costs 0.02 eV more in mid-gap, and has no level in the gap.", "These further numbers aren't settled. A state at a charge of −1 isn't counted, since the whole cell rearranged. If it is counted, then by r²SCAN+rVV10's own states, at +3, +2, +1, 0 and −1, the uncounted state at a charge of −1 misses being stable by 1.39 eV.", "The remaining notes are on the crystal's structure and ground state.", "In r²SCAN+rVV10, a gap as narrow as this crystal's is often half the real one, or less."]}, "run_times": {"this_property": ["Our DFT code, r²SCAN single point, 2 runs (8 atoms): 5 s (54 k-points) and 8 s (200 k-points) on 4 vCPUs (AMD EPYC).", "Our DFT code, r²SCAN single point with band energies, 5 runs (8 atoms): from 7 s (112 k-points, bands at 27 k-points) to 14 s (112 k-points, bands at 101 k-points) on 4 vCPUs (AMD EPYC), summing to 44 s.", "Our DFT code, HSE06 single point with band energies, 3 runs (8 atoms, 108 k-points, bands at 3 k-points): 64 to 75 s each on 16 vCPUs (AMD EPYC), summing to 3.5 min.", "Our DFT code, r²SCAN DFPT permittivity and Born charges with their ground state (8 atoms, 50 k-points): 2.8 min on 4 vCPUs (AMD EPYC).", "Our DFT code, r²SCAN DFPT Γ-point phonons with their ground state (8 atoms, 50 k-points): 23 s on 16 vCPUs (AMD EPYC).", "pydefect, finite-size charge corrections, 64 runs: 2 to 3 s each on 4 vCPUs, summing to 2.5 min.", "Its runs, timed or not, include those on the perfect crystal, and any on an element, but not those behind its hull of competing phases."]}}